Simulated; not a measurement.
{"formula": "Y3GeS2", "space_group": "P-3m1", "property": "plasma frequency and Fermi velocity", "method": {"name": "r²SCAN", "program": "The DFT code and BoltzTraP2 26.3.1", "known_error": "In our tests on 28 metals, its plasma frequencies missed the measured ones by 13% in the median and were mostly too high, most of all in the magnets Fe and FeSn, at 1.7 and 2.6 times the measured."}, "notes": ["BoltzTraP2 interpolated the bands from 449 irreducible k-points. The sums over the Fermi surface are at 300 K, without spin–orbit coupling. The plasma frequency is Drude's, unscreened. All electrons are taken to have one mean free path λ, which isn't calculated. Correlations that make electrons heavier are left out."], "caution": "The crystal's structure or ground state is in some doubt; see the notes after the results.", "structure": {"cell": {"a": 4.023, "c": 9.779}, "sites": [["Y", "1a", 0, 0, 0], ["Y", "2d", "1/3", "2/3", 0.3361], ["Ge", "1b", 0, 0, 0.5], ["S", "2d", "1/3", "2/3", 0.8412]], "relaxed_in": "r²SCAN", "starting_structure": "a calculated one from the Materials Project"}, "values": {"plasma_frequency_eV": 3.78, "rms_fermi_velocity_1e5_m_per_s": 6.54, "resistivity_times_mean_free_path_1e-16_ohm_m2": 23.0, "lowest_plasma_frequency_eV": 3.44, "highest_plasma_frequency_eV": 3.94, "resistivity_times_mean_free_path_along_best_axis_1e-16_ohm_m2": 21.3, "resistivity_times_mean_free_path_along_worst_axis_1e-16_ohm_m2": 27.2}, "ground_state": {"method": "r²SCAN", "program": "dft", "energy_above_hull_meV_per_atom": 64, "magnetic_order": "none"}, "notes_on_the_results": {"notes": ["The plasma frequency is 3.94 eV in the ab plane and 3.44 along c, with a root mean square of 3.78. On their own k-mesh, these sums have 0.29 states per eV and atom at the Fermi level.", "The resistivity times λ is 21.3 × 10⁻¹⁶ Ω m² in the ab plane and 27.2 along c, with a harmonic mean of 23.0.", "The remaining notes are on the crystal's structure and ground state.", "The crystal lies 64 meV per atom above another structure of this formula, one built by analogy with a form of Ce₃GeS₂, in space group Immm."]}, "run_times": {"this_property": ["r²SCAN single point with band energies, 2 runs (6 atoms, 400 k-points): 19 s (bands at 69 k-points) and 26 s (bands at 183 k-points) on 4 vCPUs (Intel Xeon).", "r²SCAN single point with band energies, 3 runs (6 atoms, 400 k-points): from 6 s to 12 s (both of those: bands at 320 k-points) on 16 vCPUs, summing to 28 s.", "BoltzTraP2, band interpolation and Boltzmann transport, 3 runs (6 atoms, 4 bands): from 4 s (69 irreducible k-points) to 5 s (449 irreducible k-points) on 4 vCPUs (AMD EPYC), summing to 13 s.", "Together these used 11 vCPU-minutes."]}}